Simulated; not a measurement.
{"formula": "Rb4OBr2", "space_group": "I4/mmm", "property": "quasiparticle band gap", "method": {"name": "G₀W₀ from r²SCAN, without phonons or spin–orbit coupling, but for the values that name the coupling", "program": "dft", "known_error": "In our tests on 25 oxides such as SnO₂, CaO and LaAlO₃, G₀W₀ from r²SCAN missed 12 measured band gaps by 0.4 eV on average, either way, and lay 0.3 above 13 edges of absorption."}, "notes": ["For the gap with spin–orbit coupling, each band edge is moved as the coupling moves it in r²SCAN.", "Excitons absorb light below this gap: by some tens of meV in a covalent semiconductor, by up to several tenths of an eV in an oxide, and by 1 to 4 eV where molecular ions or separate groups, such as NO₂⁻ or VO₄³⁻, hold them.", "The DFT code gives the quasiparticle levels, and our own scripts extrapolate them in plane waves and k-points and interpolate them onto a denser mesh of k-points.", "Coordinates of k are in the reciprocal axes of the conventional cell."], "caution": "Some of these results are doubtful; see the notes after them.", "structure": {"cell": {"a": 5.376, "c": 17.127}, "sites": [["Rb", "4c", 0, 0.5, 0], ["Rb", "4e", 0, 0, 0.1555], ["O", "2a", 0, 0, 0], ["Br", "4e", 0, 0, 0.3584]], "relaxed_in": "r²SCAN+rVV10", "starting_structure": "a measured one from the Crystallography Open Database"}, "values": {"band_gap_eV": 2.56, "gap_type": "direct, or nearly so", "valence_top_at": "Γ", "conduction_bottom_at": "Γ", "least_direct_gap_eV": 2.56, "numerical_error_eV": 0.09, "quasiparticle_weight_at_valence_top": 0.73, "quasiparticle_weight_at_conduction_bottom": 0.86, "gap_between_the_same_states_in_r²SCAN_eV": 0.92, "gap_between_the_same_states_with_bare_exchange_eV": 8.9, "band_gap_with_spin_orbit_eV": 2.55, "least_direct_gap_with_spin_orbit_eV": 2.55}, "ground_state": {"method": "r²SCAN+rVV10", "program": "dft", "energy_above_hull_meV_per_atom": 17, "band_gap_eV": 0.8, "magnetic_order": "none"}, "notes_on_the_results": {"notes": ["G₀W₀ starts from r²SCAN without rVV10, whose gap on this structure is 0.92 eV.", "Other k-points, in another valley or along a flat band, lie so near an edge in energy that whether the gap is direct is too close to tell. Taken at face value, the valence band is 0.01 eV lower at the zone-boundary point k = (0, 0, 1) than at Γ.", "On 72 k-points, with the screening and the empty bands cut off at 100 eV, G₀W₀'s gap is an unconverged 1.99 eV. Extrapolating the mesh, from 32 and 72 points, changes that by +0.01 eV. Extrapolating the basis, by runs with harder PAW files and cutoffs of up to 260 eV on a coarser mesh, and by a remainder that is fitted to higher cutoffs in small cells, changes it by +0.55 eV. The numerical error is about ±0.09 eV, mostly from the basis.", "G₀W₀ more than doubles r²SCAN's gap, so it depends more than usual on that start. In our tests on 14 such crystals, a start from HSE06 gave 0.1 to 1.3 eV more, with a median of 0.45.", "Spin–orbit coupling changes r²SCAN's gap by under 0.02 eV."]}, "run_times": {"this_property": ["G₀W₀@r²SCAN quasiparticle energies with their ground state, 4 runs (7 atoms): from 12 s (4 k-points, 590 bands, 100 eV screening cutoff) to 47 s (4 k-points, 1,229 bands, 165 eV screening cutoff) on 4 vCPUs (AMD EPYC), summing to 1.8 min.", "G₀W₀@r²SCAN quasiparticle energies with their ground state, 2 runs (7 atoms): 12 s (72 k-points, 590 bands, 100 eV screening cutoff) and 25 s (4 k-points, 2,394 bands, 260 eV screening cutoff) on 16 vCPUs (AMD EPYC).", "r²SCAN+rVV10 single point with band energies (7 atoms, 100 k-points, bands at 10 k-points): 6 s on 4 vCPUs (AMD EPYC 9R45).", "r²SCAN single point, 2 runs (7 atoms): 6 s (36 k-points) and 8 s (147 k-points) on 4 vCPUs (AMD EPYC).", "r²SCAN single point with band energies, 2 runs (7 atoms, 100 k-points): 8 s (bands at 3 k-points) and 12 s (bands at 60 k-points) on 4 vCPUs (AMD EPYC).", "r²SCAN+SOC single point with band energies (7 atoms, 75 k-points, with a search for the band edges over many further k-points): 17 s on 4 vCPUs (Intel Xeon 6975P-C).", "Together these used 21 vCPU-minutes."]}}